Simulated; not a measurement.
{"formula": "Na2Cu2MnSe4", "space_group": "C2/m", "property": "magnetic ground state among collinear orders", "method": {"name": "r²SCAN", "program": "dft", "known_error": "On metals of V to Ni other than oxides and halides in our tests, it told rightly whether a magnet has a net moment or is an antiferromagnet in 82 of 96, made strong magnets' net moments 14% too large on average, and gave moments to 13 of 22 that have no magnetic order. Its competing phases and elements may have used any of our builds. Put on one zero, their energies agreed within 0.13 meV per atom in nine of ten, but about one magnetic run in fifty ended in another state."}, "notes": ["The moments are spins alone, and a site's is that within a sphere whose radius is about 0.4 of its atom's shortest bond.", "A label such as Se1 counts that element's sites, in the structure's order.", "The polarisation is averaged over about 0.1 eV.", "Moments that are too large can reverse the polarisation's sign, as they do in iron.", "In our tests r²SCAN made most magnetic metals' net moments too large, a few by over half. A weak moment can be several times too large, and even a large one may not be real."], "caution": "Some of these results are doubtful; see the notes after them.", "structure": {"cell": {"a": 14.597, "b": 3.752, "c": 7.162, "beta": 111.73}, "sites": [["Na", "4i", 0.1312, 0, 0.5558], ["Cu", "4i", 0.3142, 0, 0.0179], ["Mn", "2a", 0, 0, 0], ["Se", "4i", 0.2043, 0, 0.2061], ["Se", "4i", 0.4862, 0, 0.2364]], "relaxed_in": "r²SCAN", "starting_structure": "a calculated one from the Alexandria database"}, "values": {"magnetic_order": "ferromagnetic", "kind_of_order_is_decided_in_this_method": false, "net_moment_μB_per_formula_unit": 3.63, "magnetisation_T": 0.23, "site_moments_μB": {"Cu": -0.08, "Mn": 4.01, "Se1": -0.05, "Se2": -0.11}, "spin_polarisation_at_fermi_level_percent": 56, "list_of_orders": [{"order": "parallel spins", "energy_meV_per_magnetic_atom": 0}, {"order": "spins opposed in all of the Mn–Mn pairs at 3.75 Å, none at 7.16 Å and half at 7.54 Å", "energy_meV_per_magnetic_atom": 8.8}, {"order": "spins opposed in none of the Mn–Mn pairs at 3.75 Å, none at 7.16 Å and all at 7.54 Å", "energy_meV_per_magnetic_atom": 12.0}, {"order": "spins opposed in none of the Mn–Mn pairs at 3.75 Å, none at 7.16 Å and half at 7.54 Å", "energy_meV_per_magnetic_atom": 12.1}]}, "ground_state": {"method": "r²SCAN", "program": "dft", "energy_above_hull_meV_per_atom": 18}, "notes_on_the_results": {"notes": ["By their coarse meshes of k-points, the list's energies can be several meV off.", "The magnetic order is undecided, since the lowest states are too close to rank with confidence. One of them has opposed spins and no net moment, and the values are for another.", "This is the lowest state found from seven collinear starts. The list's distances and energies, per Mn, are from rougher runs with fewer k-points, on the structure relaxed from parallel spins. With the two compared states relaxed and with the full k-points, the best other state lies 3.4 meV per Mn higher. The list leaves out further states, from +37 up.", "By our own fit to the orders' energies, the Mn–Mn pairs at 3.75 Å favour opposed spins, yet this order has them parallel. So a non-collinear order, which this search leaves out, may be lower."]}}